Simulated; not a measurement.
{"formula": "BaGa12O19", "space_group": "P6_3mc", "property": "second-order optical susceptibility", "method": {"name": "r²SCAN perturbation theory to third order, for the electrons at low frequency with the ions held", "program": "The DFT code, with our own scripts for the figures over directions", "known_error": "In our tests on 17 crystals with gaps over 1.5 eV in r²SCAN, a main entry was typically 15% from the one measured with infrared light and at worst 3 times it, in NaNO₂, and small entries were far rougher."}, "notes": ["The response has local fields but no excitons, and keeps r²SCAN's own gap, which is about 3.0 eV on its k-mesh, though a mesh can miss the band edges.", "d is half of χ⁽²⁾, in Voigt's notation with x along a and z along c. Symmetry, and Kleinman's at low frequency, gives the entries that aren't listed, and all change sign in the inverted crystal.", "A powder's d is Kurtz and Perry's root mean square over orientations, which ignores phase matching. The largest d is a size, without its sign.", "Miller's ratio is the powder's d over the cube of the mean linear susceptibility.", "The remaining notes are on the crystal's structure and ground state.", "The gap in r²SCAN is typically 20 to 30% too narrow, by our tests."], "structure": {"cell": {"a": 5.808, "c": 23.004}, "sites": [["Ba", "2b", "1/3", "2/3", -0.0004], ["Ga", "2a", 0, 0, 0.0109], ["Ga", "2a", 0, 0, 0.2511], ["Ga", "2b", "1/3", "2/3", 0.2782], ["Ga", "2b", "1/3", "2/3", 0.4402], ["Ga", "2b", "1/3", "2/3", 0.5616], ["Ga", "2b", "1/3", "2/3", 0.7237], ["Ga", "6c", 0.1675, 0.8325, 0.8594], ["Ga", "6c", 0.169, 0.831, 0.143], ["O", "2a", 0, 0, 0.1011], ["O", "2a", 0, 0, 0.3977], ["O", "2b", "1/3", "2/3", 0.196], ["O", "2b", "1/3", "2/3", 0.8056], ["O", "6c", 0.1549, 0.8451, 0.6984], ["O", "6c", 0.1557, 0.8443, 0.3021], ["O", "6c", 0.182, 0.818, 0.502], ["O", "6c", 0.4972, 0.5028, 0.1029], ["O", "6c", 0.4977, 0.5023, 0.8991]], "relaxed_in": "r²SCAN", "starting_structure": "a calculated one from the Materials Project"}, "values": {"powder_d_pm_per_V": 0.09, "largest_d_with_pump_and_harmonic_polarised_alike_pm_per_V": 0.23, "light_polarised_for_that_d": "along c", "d_pm_per_V": {"d33": -0.23, "d31": 0.03}, "refractive_indices_for_light_polarised": {"across c": 1.991, "along c": 1.969}, "miller_ratio_pm_per_V": 0.004}, "ground_state": {"method": "r²SCAN", "program": "dft", "energy_above_hull_meV_per_atom": 0, "magnetic_order": "none"}, "run_times": {"this_property": ["r²SCAN DFPT Raman tensors and χ⁽²⁾ with their ground state (64 atoms, 9 k-points, 50-point k-mesh for the density and further k-points of its own for the field's response): 53 min on 16 vCPUs (Intel Xeon)."]}}